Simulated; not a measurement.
{"formula": "Gd2Ag", "space_group": "I4/mmm", "property": "orbital make-up of the electronic states", "method": {"name": "r²SCAN, with Löwdin's projections of the states", "program": "our DFT code", "known_error": "In our tests on 61 crystals, our DFT code and VASP agreed within 0.05 eV on a centre and 1 point on a share nine times in ten, but another choice of orbitals often changes a share by 10 to 60% of itself, and typically moves a centre by 0.1 eV, or by 0.3 for an early metal's d and 0.7 for a metal's p."}, "notes": ["Our DFT code projects the states on free atoms' orbitals, made orthogonal by Löwdin's method, and our own script averages over energy, so counts and shares are approximate.", "A shell's centre is the mean energy of the middle 80% of its filled states, over all its element's atoms, and its marks are the means around their 10% and 90% points. Its count includes its share of the bonds, so a formally empty shell has one too.", "r²SCAN puts Gd's filled 4f states about 3 eV too high, and its empty ones too low.", "Energies are from the Fermi level, and states are counted down to −12 eV, or −17 for Gd 5d. A shell may have gaps between its marks, so its centre is a mean and needn't be a level. Weight in a distant band can pull a mark far out, and the centre too.", "Densities of states are of both spins, and are converged to about 5%, except beside narrow peaks and in dips. Those at the Fermi level are averaged over about 0.1 eV, so beside a steep edge they take in its tail.", "The rest of the states lies in shells that aren't named, such as most elements' outer s, or in no orbital, as between the atoms. Most metals' empty p shells aren't projected on, so their neighbours' counts and shares take in part of that weight.", "The d shell of Gd is wide enough to take in part of the neighbours' states, so its weight in the filled states and at the Fermi level can be too high.", "These states are calculated without spin–orbit coupling, which would split Gd 4f.", "The remaining notes are on the crystal's structure and ground state.", "r²SCAN can choose the wrong magnetic order in a metal."], "structure": {"cell": {"a": 3.657, "c": 12.252}, "sites": [["Gd", "4e", 0, 0, 0.3515], ["Ag", "2a", 0, 0, 0]], "relaxed_in": "r²SCAN", "starting_structure": "a calculated one from the Alexandria database"}, "values": {"filled_shells": {"Gd 5d": {"electrons_per_atom": 2.2, "centre_eV": -1.49, "lower_mark_eV": -4.2, "upper_mark_eV": -0.3}, "Gd 4f": {"electrons_per_atom": 7.0, "centre_eV": -5.81, "lower_mark_eV": -5.9, "upper_mark_eV": -5.7}, "Ag 4d": {"electrons_per_atom": 9.7, "centre_eV": -5.18, "lower_mark_eV": -5.5, "upper_mark_eV": -4.9}}, "states_at_the_fermi_level_per_eV_per_atom": 0.69, "mean_states_per_eV_per_atom_in_ranges_from_the_fermi_level": {"−1.5 to 0 eV": 0.76, "−0.3 to 0 eV": 0.66, "0 to 0.3 eV": 0.75, "0 to 1.5 eV": 3.15}, "shares_at_the_fermi_level_percent": {"Gd 5d": 65, "Gd 4f": 4, "Ag 4d": 2, "the rest": 28}, "states_at_the_fermi_level_per_eV_per_atom_of_its_element": {"Gd 5d": 0.67, "Gd 4f": 0.046, "Ag 4d": 0.051}}, "ground_state": {"method": "r²SCAN", "program": "our DFT code", "energy_above_hull_meV_per_atom": 0, "magnetic_order": "ferromagnetic"}, "notes_on_the_results": {"notes": ["Within 1.5 eV of the Fermi level the density of states, per eV and atom and averaged over about 0.1 eV, is highest (13.85) at +1.40 eV. Within 1.5 eV of the Fermi level it is lowest (0.50) at the lower end of that range."]}, "run_times": {"this_property": ["Our DFT code, r²SCAN single point with density of states (3 atoms, 10×10×10 k-mesh, 19×19×19 k-mesh for the density of states, spin-polarised): 39 s on 16 vCPUs (Intel Xeon)."]}}